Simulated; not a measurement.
{"formula": "NbMn2P12", "space_group": "C2/c", "property": "band gap", "method": {"name": "HSE06, without phonons or spin–orbit coupling", "program": "dft", "known_error": "In our one test on a magnet of a 4d or 5d metal HSE06's gap was about 2 eV wider than the measured one, and in 44 magnetic insulators of 3d metals it missed by 0.7 eV on average."}, "notes": ["An atomic sphere holds only a third to three quarters of a 4d or 5d ion's spin.", "Coordinates of k are in the reciprocal axes of the conventional cell.", "The remaining notes are on the crystal's structure and ground state.", "r²SCAN can choose the wrong magnetic order, or give one to a crystal that really has none."], "caution": "Some of these results are doubtful; see the notes after them.", "values": {"band_gap_eV": 0.96, "gap_type": "indirect", "valence_top_at": "zone-boundary point k = (1, 0, −0.5)", "conduction_bottom_at": "zone-boundary point k = (0.5, 0.5, −0.5)", "least_direct_gap_eV": 1.15, "least_direct_gap_at": "zone-boundary point k = (1, 0, −0.5)", "sizes_of_the_largest_moments_within_atomic_spheres_μB": {"Mn": 0.8, "Nb": 0.51}}, "structure": {"cell": {"a": 16.126, "b": 5.79, "c": 10.662, "beta": 115.74}, "sites": [["Nb", "4e", 0, 0.1965, 0.25], ["Mn", "8f", 0.1816, 0.3106, 0.0469], ["P", "8f", 0.0333, 0.4484, 0.9297], ["P", "8f", 0.0637, 0.1481, 0.6664], ["P", "8f", 0.1188, 0.0492, 0.5083], ["P", "8f", 0.1572, 0.3276, 0.2434], ["P", "8f", 0.1788, 0.3254, 0.8381], ["P", "8f", 0.2264, 0.3219, 0.5739]], "relaxed_in": "r²SCAN", "starting_structure": "a calculated one from the Materials Project"}, "ground_state": {"method": "r²SCAN", "program": "dft", "energy_above_hull_meV_per_atom": 0, "band_gap_eV": 0.25, "magnetic_order": "antiferromagnetic"}, "notes_on_the_results": {"notes": ["HSE06's run for the gap ends with other moments than the ground state's: the moment on one Mn goes from 0.08 to 0.80 μB.", "HSE06 can hold up moments and open a false gap in a compound of a 4d or 5d metal that is really a metal, as many ruthenates and molybdates are.", "The remaining notes are on the crystal's structure and ground state.", "Calculated moments can open a gap as narrow as this crystal's in one that is really a metal, as r²SCAN's do in TaSe₂, though a real gap may also be wider."]}, "run_times": {"this_property": ["HSE06 single point with band energies, 2 runs (30 atoms, 24 k-points, spin-polarised): 3.7 min (bands at 5 k-points) and 4.8 min (bands at 7 k-points) on 16 vCPUs (AMD EPYC).", "HSE06 single point (30 atoms, 24 k-points, spin-polarised): 26 min on 16 vCPUs (AMD EPYC).", "Together these used 9.1 vCPU-hours."]}}